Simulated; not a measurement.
{"material": "amorphous Ti₀.₆Mg₀.₄O₁.₆ on 4H-SiC", "family": "amorphous insulators on GaN and silicon carbide", "design": {"channel": "4H-SiC", "host": "Ti", "guest": "Mg", "share": 0.4, "nitrogen": 0}, "what": "one periodic stack of amorphous Ti₀.₆Mg₀.₄O₁.₆ and 4H-SiC(0001), with two interfaces", "formula": "Mg16Ti24C120H24O76Si120", "method": "Quenched from the melt with the learned potential PET-MAD, and partly relaxed in r²SCAN with the channel's inner planes held. The barriers use this stack's line-up, HSE06 edges for the channel, and dielectric-dependent PBE0 edges for the vibrating glass. The channel is two mirrored halves, whose backs are capped with hydrogen and face each other across a gap.", "check_against_measurements": {"summary": "Barriers for holes were compared with 18 photoemission values from three groups, mostly of simple oxides on GaN. A change of insulator within one group's values was 0.63 eV off, against 1.03 eV for predicting no change, but among the metal oxides alone it was hardly better than predicting no change. Barriers for electrons failed the same check (1.6 eV off, no better than no change), and oxynitrides, the interface's own dipole and the other properties are unchecked.", "properties": {"barrier for holes": {"bar": "missed, with an error in a change of 0.63 eV, where 0.5 was allowed and predicting no change gives 1.03", "least_change_taken_as_resolved": "0.65 eV"}}, "failed": {"barrier for electrons": "an error in a change of 1.63 eV, against a bar of 0.50 and 1.60 for predicting no change"}}, "known_limit": "Against 12 measured cases on GaN and SiC, ten of this method's conduction edges were within about 0.8 eV, as often high as low. MgO's was about 3 eV too low, and that of an oxide of Al and Ti 1.5 eV too high. So a change in the barrier for electrons between insulators was no better than predicting none.", "caveats": ["By our own rule, a cell is partly crystallised if its cations' strongest Bragg peak is over half a perfect crystal's. Glassy ones have 0.15 to 0.4 of it, and some lie between.", "The hybrid's gaps of these glasses can miss those of real films by about 2 eV either way. Silica's is 9.9 eV against a measured 8.9 (Afanas'ev and Stesmans, 2000), and MgO's barriers on GaN are 2.3 eV for holes and 0.1 for electrons, against a measured 1.2 and 2.8 (Supardan and colleagues, 2019)."], "quench_ps": 14.1, "partly_crystallised": false, "strongest_bragg_peak_of_the_cations": 0.417, "barriers_ev": {"electrons": -0.02, "holes": 2.065}, "r2scan_gap_at_one_k_point_ev": 1.801, "largest_force_left_ev_angstrom": 0.121, "structure_from_learned_potential": {"lattice_angstrom": [[9.228, 5.328, 0.0], [-9.228, 5.328, 0.0], [0.0, 0.0, 43.242]], "sites_fractional": [["Si", 0.0061, 0.5045, 0.6346], ["Si", 0.1697, 0.8375, 0.633], ["Si", 0.0052, 0.0026, 0.6341], ["Si", 0.1674, 0.3327, 0.6343], ["Si", 0.3345, 0.6728, 0.6351], ["Si", 0.3358, 0.1691, 0.633], ["Si", 0.5053, 0.5054, 0.6337], ["Si", 0.6677, 0.8341, 0.6344], ["Si", 0.5009, 0.0018, 0.6332], ["Si", 0.6674, 0.3333, 0.6338], ["Si", 0.8372, 0.6731, 0.6333], ["Si", 0.8348, 0.1705, 0.6338], ["C", 0.1688, 0.6703, 0.6191], ["C", 0.3357, 0.0029, 0.6188], ["C", 0.1694, 0.169, 0.619], ["C", 0.3344, 0.5034, 0.621], ["C", 0.5017, 0.8355, 0.6195], ["C", 0.5019, 0.3362, 0.6192], ["C", 0.6701, 0.6703, 0.6186], ["C", 0.8363, 0.0026, 0.6206], ["C", 0.6677, 0.1674, 0.6189], ["C", 0.8363, 0.5027, 0.6208], ["C", 0.0036, 0.8368, 0.6186], ["C", 0.0025, 0.3362, 0.6196], ["Si", 0.167, 0.6671, 0.5756], ["Si", 0.3337, 0.0004, 0.5753], ["Si", 0.167, 0.167, 0.5755], ["Si", 0.3333, 0.5007, 0.5763], ["Si", 0.5001, 0.8335, 0.5758], ["Si", 0.5002, 0.3338, 0.5755], ["Si", 0.6672, 0.6673, 0.5754], ["Si", 0.8337, 0.0003, 0.5761], ["Si", 0.6667, 0.1665, 0.5754], ["Si", 0.8339, 0.5005, 0.5761], ["Si", 0.0005, 0.834, 0.5753], ["Si", 0.0004, 0.3339, 0.5758], ["C", 0.1667, 0.5, 0.5611], ["C", 0.3333, 0.8333, 0.5611], ["C", 0.1667, 1.0, 0.5611], ["C", 0.3333, 0.3333, 0.5611], ["C", 0.5, 0.6667, 0.5611], ["C", 0.5, 0.1667, 0.5611], ["C", 0.6667, 0.5, 0.5611], ["C", 0.8333, 0.8333, 0.5611], ["C", 0.6667, 1.0, 0.5611], ["C", 0.8333, 0.3333, 0.5611], ["C", 0.0, 0.6667, 0.5611], ["C", 0.0, 0.1667, 0.5611], ["Si", 0.1667, 0.5, 0.5173], ["Si", 0.3333, 0.8333, 0.5173], ["Si", 0.1667, 1.0, 0.5173], ["Si", 0.3333, 0.3333, 0.5173], ["Si", 0.5, 0.6667, 0.5173], ["Si", 0.5, 0.1667, 0.5173], ["Si", 0.6667, 0.5, 0.5173], ["Si", 0.8333, 0.8333, 0.5173], ["Si", 0.6667, 1.0, 0.5173], ["Si", 0.8333, 0.3333, 0.5173], ["Si", 0.0, 0.6667, 0.5173], ["Si", 0.0, 0.1667, 0.5173], ["C", 0.1667, 0.6667, 0.5027], ["C", 0.3333, 0.0, 0.5027], ["C", 0.1667, 0.1667, 0.5027], ["C", 0.3333, 0.5, 0.5027], ["C", 0.5, 0.8333, 0.5027], ["C", 0.5, 0.3333, 0.5027], ["C", 0.6667, 0.6667, 0.5027], ["C", 0.8333, 0.0, 0.5027], ["C", 0.6667, 0.1667, 0.5027], ["C", 0.8333, 0.5, 0.5027], ["C", 0.0, 0.8333, 0.5027], ["C", 0.0, 0.3333, 0.5027], ["Si", 0.1667, 0.6667, 0.459], ["Si", 0.3333, 0.0, 0.459], ["Si", 0.1667, 0.1667, 0.459], ["Si", 0.3333, 0.5, 0.459], ["Si", 0.5, 0.8333, 0.459], ["Si", 0.5, 0.3333, 0.459], ["Si", 0.6667, 0.6667, 0.459], ["Si", 0.8333, 0.0, 0.459], ["Si", 0.6667, 0.1667, 0.459], ["Si", 0.8333, 0.5, 0.459], ["Si", 0.0, 0.8333, 0.459], ["Si", 0.0, 0.3333, 0.459], ["C", 1.0, 0.5, 0.4446], ["C", 0.1667, 0.8333, 0.4446], ["C", 0.0, 0.0, 0.4446], ["C", 0.1667, 0.3333, 0.4446], ["C", 0.3333, 0.6667, 0.4446], ["C", 0.3333, 0.1667, 0.4446], ["C", 0.5, 0.5, 0.4446], ["C", 0.6667, 0.8333, 0.4446], ["C", 0.5, 1.0, 0.4446], ["C", 0.6667, 0.3333, 0.4446], ["C", 0.8333, 0.6667, 0.4446], ["C", 0.8333, 0.1667, 0.4446], ["Si", 1.0, 0.5, 0.4008], ["Si", 0.1667, 0.8333, 0.4008], ["Si", 0.0, 0.0, 0.4008], ["Si", 0.1667, 0.3333, 0.4008], ["Si", 0.3333, 0.6667, 0.4008], ["Si", 0.3333, 0.1667, 0.4008], ["Si", 0.5, 0.5, 0.4008], ["Si", 0.6667, 0.8333, 0.4008], ["Si", 0.5, 1.0, 0.4008], ["Si", 0.6667, 0.3333, 0.4008], ["Si", 0.8333, 0.6667, 0.4008], ["Si", 0.8333, 0.1667, 0.4008], ["C", 0.1667, 0.6667, 0.3862], ["C", 0.3333, 0.0, 0.3862], ["C", 0.1667, 0.1667, 0.3862], ["C", 0.3333, 0.5, 0.3862], ["C", 0.5, 0.8333, 0.3862], ["C", 0.5, 0.3333, 0.3862], ["C", 0.6667, 0.6667, 0.3862], ["C", 0.8333, 0.0, 0.3862], ["C", 0.6667, 0.1667, 0.3862], ["C", 0.8333, 0.5, 0.3862], ["C", 0.0, 0.8333, 0.3862], ["C", 0.0, 0.3333, 0.3862], ["H", 0.1667, 0.6667, 0.3615], ["H", 0.3333, 0.0, 0.3615], ["H", 0.1667, 0.1667, 0.3615], ["H", 0.3333, 0.5, 0.3615], ["H", 0.5, 0.8333, 0.3615], ["H", 0.5, 0.3333, 0.3615], ["H", 0.6667, 0.6667, 0.3615], ["H", 0.8333, 0.0, 0.3615], ["H", 0.6667, 0.1667, 0.3615], ["H", 0.8333, 0.5, 0.3615], ["H", 0.0, 0.8333, 0.3615], ["H", 0.0, 0.3333, 0.3615], ["Si", 0.9992, 0.5004, 0.0004], ["Si", 0.1663, 0.8352, 0.0023], ["Si", 0.9992, 0.9979, 0.0004], ["Si", 0.1655, 0.3385, 0.999], ["Si", 0.3321, 0.6683, 0.9992], ["Si", 0.3325, 0.1671, 0.0004], ["Si", 0.4968, 0.4979, 0.9984], ["Si", 0.6687, 0.8334, 0.9999], ["Si", 0.4959, 0.9961, 0.9997], ["Si", 0.6626, 0.3322, 0.9979], ["Si", 0.8305, 0.6653, 0.0005], ["Si", 0.8333, 0.1661, 0.9984], ["C", 0.1663, 0.6672, 0.0151], ["C", 0.3332, 0.0015, 0.0155], ["C", 0.1652, 0.1689, 0.0135], ["C", 0.3325, 0.5019, 0.0139], ["C", 0.5004, 0.8323, 0.0139], ["C", 0.4985, 0.3329, 0.0144], ["C", 0.6642, 0.6648, 0.0143], ["C", 0.8339, 0.0011, 0.0143], ["C", 0.6652, 0.1656, 0.0128], ["C", 0.8306, 0.4983, 0.0138], ["C", 0.9972, 0.8315, 0.0156], ["C", 0.9979, 0.333, 0.0141], ["Si", 0.1668, 0.6665, 0.0585], ["Si", 0.3338, 0.0007, 0.0586], ["Si", 0.1665, 0.1675, 0.0578], ["Si", 0.3333, 0.5004, 0.0578], ["Si", 0.5, 0.8329, 0.0579], ["Si", 0.4999, 0.3333, 0.0579], ["Si", 0.666, 0.6661, 0.058], ["Si", 0.8334, 0.0004, 0.058], ["Si", 0.6665, 0.1667, 0.0573], ["Si", 0.8325, 0.4995, 0.0579], ["Si", 0.9992, 0.8328, 0.0587], ["Si", 0.9996, 0.333, 0.0579], ["C", 0.1667, 0.5, 0.0727], ["C", 0.3333, 0.8333, 0.0727], ["C", 0.1667, 1.0, 0.0727], ["C", 0.3333, 0.3333, 0.0727], ["C", 0.5, 0.6667, 0.0727], ["C", 0.5, 0.1667, 0.0727], ["C", 0.6667, 0.5, 0.0727], ["C", 0.8333, 0.8333, 0.0727], ["C", 0.6667, 1.0, 0.0727], ["C", 0.8333, 0.3333, 0.0727], ["C", 0.0, 0.6667, 0.0727], ["C", 0.0, 0.1667, 0.0727], ["Si", 0.1667, 0.5, 0.1165], ["Si", 0.3333, 0.8333, 0.1165], ["Si", 0.1667, 1.0, 0.1165], ["Si", 0.3333, 0.3333, 0.1165], ["Si", 0.5, 0.6667, 0.1165], ["Si", 0.5, 0.1667, 0.1165], ["Si", 0.6667, 0.5, 0.1165], ["Si", 0.8333, 0.8333, 0.1165], ["Si", 0.6667, 1.0, 0.1165], ["Si", 0.8333, 0.3333, 0.1165], ["Si", 0.0, 0.6667, 0.1165], ["Si", 0.0, 0.1667, 0.1165], ["C", 0.1667, 0.6667, 0.131], ["C", 0.3333, 0.0, 0.131], ["C", 0.1667, 0.1667, 0.131], ["C", 0.3333, 0.5, 0.131], ["C", 0.5, 0.8333, 0.131], ["C", 0.5, 0.3333, 0.131], ["C", 0.6667, 0.6667, 0.131], ["C", 0.8333, 0.0, 0.131], ["C", 0.6667, 0.1667, 0.131], ["C", 0.8333, 0.5, 0.131], ["C", 0.0, 0.8333, 0.131], ["C", 0.0, 0.3333, 0.131], ["Si", 0.1667, 0.6667, 0.1747], ["Si", 0.3333, 0.0, 0.1747], ["Si", 0.1667, 0.1667, 0.1747], ["Si", 0.3333, 0.5, 0.1747], ["Si", 0.5, 0.8333, 0.1747], ["Si", 0.5, 0.3333, 0.1747], ["Si", 0.6667, 0.6667, 0.1747], ["Si", 0.8333, 0.0, 0.1747], ["Si", 0.6667, 0.1667, 0.1747], ["Si", 0.8333, 0.5, 0.1747], ["Si", 0.0, 0.8333, 0.1747], ["Si", 0.0, 0.3333, 0.1747], ["C", 1.0, 0.5, 0.1891], ["C", 0.1667, 0.8333, 0.1891], ["C", 0.0, 0.0, 0.1891], ["C", 0.1667, 0.3333, 0.1891], ["C", 0.3333, 0.6667, 0.1891], ["C", 0.3333, 0.1667, 0.1891], ["C", 0.5, 0.5, 0.1891], ["C", 0.6667, 0.8333, 0.1891], ["C", 0.5, 1.0, 0.1891], ["C", 0.6667, 0.3333, 0.1891], ["C", 0.8333, 0.6667, 0.1891], ["C", 0.8333, 0.1667, 0.1891], ["Si", 1.0, 0.5, 0.2329], ["Si", 0.1667, 0.8333, 0.2329], ["Si", 0.0, 0.0, 0.2329], ["Si", 0.1667, 0.3333, 0.2329], ["Si", 0.3333, 0.6667, 0.2329], ["Si", 0.3333, 0.1667, 0.2329], ["Si", 0.5, 0.5, 0.2329], ["Si", 0.6667, 0.8333, 0.2329], ["Si", 0.5, 1.0, 0.2329], ["Si", 0.6667, 0.3333, 0.2329], ["Si", 0.8333, 0.6667, 0.2329], ["Si", 0.8333, 0.1667, 0.2329], ["C", 0.1667, 0.6667, 0.2475], ["C", 0.3333, 0.0, 0.2475], ["C", 0.1667, 0.1667, 0.2475], ["C", 0.3333, 0.5, 0.2475], ["C", 0.5, 0.8333, 0.2475], ["C", 0.5, 0.3333, 0.2475], ["C", 0.6667, 0.6667, 0.2475], ["C", 0.8333, 0.0, 0.2475], ["C", 0.6667, 0.1667, 0.2475], ["C", 0.8333, 0.5, 0.2475], ["C", 0.0, 0.8333, 0.2475], ["C", 0.0, 0.3333, 0.2475], ["H", 0.1667, 0.6667, 0.2722], ["H", 0.3333, 0.0, 0.2722], ["H", 0.1667, 0.1667, 0.2722], ["H", 0.3333, 0.5, 0.2722], ["H", 0.5, 0.8333, 0.2722], ["H", 0.5, 0.3333, 0.2722], ["H", 0.6667, 0.6667, 0.2722], ["H", 0.8333, 0.0, 0.2722], ["H", 0.6667, 0.1667, 0.2722], ["H", 0.8333, 0.5, 0.2722], ["H", 0.0, 0.8333, 0.2722], ["H", 0.0, 0.3333, 0.2722], ["O", 0.5164, 0.105, 0.8534], ["O", 0.6631, 0.026, 0.7234], ["O", 0.2281, 0.4274, 0.8448], ["Ti", 0.5844, 0.8128, 0.8036], ["Mg", 0.708, 0.7781, 0.8701], ["Ti", 0.1457, 0.4947, 0.9321], ["O", 0.5292, 0.582, 0.861], ["O", 0.5775, 0.3856, 0.7732], ["Ti", 0.1933, 0.2761, 0.8157], ["O", 0.3299, 0.6918, 0.6729], ["O", 0.9042, 0.3941, 0.8316], ["O", 0.5179, 0.8858, 0.7785], ["Mg", 0.5111, 0.8397, 0.6998], ["Mg", 0.3788, 0.2385, 0.76], ["O", 0.1617, 0.6787, 0.9176], ["O", 0.3235, 0.6753, 0.9611], ["O", 0.7905, 0.6716, 0.8027], ["Ti", 0.924, 0.8664, 0.8053], ["O", 0.3358, 0.3748, 0.786], ["O", 0.3244, 0.16, 0.9621], ["O", 0.3279, 0.3136, 0.7231], ["O", 0.3986, 0.7112, 0.8279], ["O", 0.6706, 0.5219, 0.7191], ["O", 0.7942, 0.1707, 0.8712], ["Ti", 0.1601, 0.1774, 0.7022], ["O", 0.5041, 0.1626, 0.7181], ["O", 0.3187, 0.9794, 0.9169], ["Mg", 0.0054, 0.6774, 0.9426], ["Mg", 0.8325, 0.5111, 0.7366], ["Mg", 0.5622, 0.0697, 0.7604], ["O", 0.6576, 0.3176, 0.6713], ["O", 0.0237, 0.0034, 0.672], ["O", 0.0146, 0.1668, 0.7241], ["Ti", 0.8283, 0.1581, 0.9177], ["O", 0.171, 0.3616, 0.961], ["O", 0.842, 0.1652, 0.9605], ["Ti", 0.1701, 0.6549, 0.702], ["Ti", 0.6562, 0.6663, 0.7018], ["Mg", 0.504, 0.1655, 0.9348], ["O", 0.0262, 0.698, 0.8352], ["O", 0.6516, 0.3322, 0.9603], ["O", 0.0014, 0.9797, 0.9627], ["Ti", 0.9038, 0.327, 0.791], ["Ti", 0.8681, 0.5582, 0.8164], ["Mg", 0.3181, 0.3451, 0.9337], ["O", 0.0564, 0.1737, 0.8556], ["O", 0.7115, 0.6906, 0.9105], ["O", 0.8302, 0.3285, 0.7226], ["O", 0.83, 0.6653, 0.9617], ["O", 0.013, 0.8399, 0.9131], ["O", 0.4612, 0.332, 0.9079], ["O", 0.0178, 0.688, 0.7193], ["O", 0.175, 0.0048, 0.718], ["Ti", 0.3401, 0.0096, 0.6995], ["Ti", 0.0312, 0.0291, 0.8779], ["O", 0.5167, 0.6763, 0.7226], ["O", 0.0479, 0.2782, 0.7942], ["Ti", 0.5968, 0.0086, 0.872], ["O", 0.1581, 0.1376, 0.9127], ["O", 0.3154, 0.8491, 0.7229], ["O", 0.1909, 0.9903, 0.8657], ["O", 0.8478, 0.6993, 0.6711], ["Ti", 0.5475, 0.4738, 0.8025], ["Ti", 0.3556, 0.8329, 0.9311], ["O", 0.1532, 0.3108, 0.6723], ["Mg", 0.826, 0.9976, 0.7421], ["Ti", 0.2294, 0.7191, 0.8216], ["Ti", 0.5473, 0.4199, 0.8719], ["Mg", 0.3578, 0.5133, 0.7464], ["O", 0.8087, 0.9236, 0.7873], ["O", 0.645, 0.899, 0.8465], ["O", 0.1777, 0.5214, 0.7245], ["O", 0.0554, 0.8624, 0.7765], ["Ti", 0.6931, 0.1879, 0.6998], ["Ti", 0.988, 0.8314, 0.7001], ["O", 0.675, 0.4412, 0.8324], ["O", 0.3367, 0.1667, 0.6714], ["O", 0.5234, 0.5119, 0.671], ["O", 0.9045, 0.8779, 0.8495], ["Mg", 0.65, 0.4917, 0.9341], ["O", 0.8424, 0.8321, 0.7211], ["O", 0.7382, 0.1807, 0.7847], ["O", 0.713, 0.4365, 0.8891], ["O", 0.5392, 0.6349, 0.7872], ["O", 0.1648, 0.842, 0.9647], ["O", 0.9922, 0.3492, 0.9091], ["O", 0.691, 0.8367, 0.9623], ["O", 0.1751, 0.0937, 0.8112], ["Mg", 0.0086, 0.3387, 0.7005], ["O", 0.1747, 0.8449, 0.6714], ["O", 0.4071, 0.2923, 0.8389], ["O", 0.1922, 0.6371, 0.8626], ["O", 0.4942, 0.0015, 0.6718], ["O", 0.0303, 0.5115, 0.6725], ["Mg", 0.7199, 0.3017, 0.8568], ["O", 0.4916, 0.4875, 0.9612], ["Ti", 0.8224, 0.834, 0.9353], ["Ti", 0.1709, 0.0028, 0.9355], ["Mg", 0.1137, 0.7726, 0.8791], ["O", 0.856, 0.992, 0.9061], ["O", 0.2898, 0.5048, 0.9071], ["Mg", 0.5108, 0.3484, 0.6964], ["O", 0.8321, 0.1863, 0.6716], ["O", 0.6551, 0.8206, 0.6718], ["O", 0.4563, 0.8313, 0.8965], ["O", 0.2893, 0.9081, 0.8162], ["O", 0.0077, 0.5096, 0.9626], ["O", 0.195, 0.689, 0.7807], ["O", 0.6388, 0.1025, 0.9147], ["Mg", 0.0115, 0.3343, 0.8623], ["Ti", 0.3193, 0.0824, 0.8361], ["O", 0.3719, 0.0583, 0.7696], ["Ti", 0.2239, 0.872, 0.7681], ["Ti", 0.3411, 0.5913, 0.8656], ["O", 0.4755, 0.9802, 0.9623], ["O", 0.8972, 0.4952, 0.7785]]}, "structure_after_r2scan": {"lattice_angstrom": [[9.228, 5.328, 0.0], [-9.228, 5.328, 0.0], [0.0, 0.0, 43.242]], "sites_fractional": [["Si", 0.006, 0.5026, 0.6347], ["Si", 0.168, 0.8339, 0.6326], ["Si", 0.0038, 0.0003, 0.6335], ["Si", 0.1677, 0.3307, 0.6347], ["Si", 0.3345, 0.6702, 0.6346], ["Si", 0.3352, 0.1662, 0.6328], ["Si", 0.5052, 0.5021, 0.6345], ["Si", 0.6671, 0.831, 0.6344], ["Si", 0.5008, 0.9997, 0.6327], ["Si", 0.6672, 0.331, 0.6344], ["Si", 0.8358, 0.6692, 0.6329], ["Si", 0.8349, 0.169, 0.6339], ["C", 0.1684, 0.6676, 0.6189], ["C", 0.3348, 0.0002, 0.6186], ["C", 0.169, 0.167, 0.619], ["C", 0.3351, 0.5009, 0.6213], ["C", 0.5019, 0.8336, 0.6193], ["C", 0.5018, 0.3339, 0.6195], ["C", 0.6689, 0.6671, 0.6188], ["C", 0.8352, 0.0007, 0.6207], ["C", 0.668, 0.1662, 0.619], ["C", 0.8359, 0.5001, 0.6208], ["C", 0.002, 0.8341, 0.6184], ["C", 0.0029, 0.3346, 0.6199], ["Si", 0.1668, 0.6666, 0.5755], ["Si", 0.3335, 0.9999, 0.5752], ["Si", 0.167, 0.1668, 0.5755], ["Si", 0.3335, 0.5001, 0.5764], ["Si", 0.5002, 0.8332, 0.5757], ["Si", 0.5003, 0.3335, 0.5757], ["Si", 0.6668, 0.6667, 0.5755], ["Si", 0.8334, 1.0, 0.5761], ["Si", 0.6668, 0.1664, 0.5755], ["Si", 0.8338, 0.4998, 0.5761], ["Si", 0.0002, 0.8335, 0.5752], ["Si", 0.0006, 0.3337, 0.5759], ["C", 0.1667, 0.5, 0.5611], ["C", 0.3333, 0.8333, 0.5611], ["C", 0.1667, 1.0, 0.5611], ["C", 0.3333, 0.3333, 0.5611], ["C", 0.5, 0.6667, 0.5611], ["C", 0.5, 0.1667, 0.5611], ["C", 0.6667, 0.5, 0.5611], ["C", 0.8333, 0.8333, 0.5611], ["C", 0.6667, 1.0, 0.5611], ["C", 0.8333, 0.3333, 0.5611], ["C", 0.0, 0.6667, 0.5611], ["C", 0.0, 0.1667, 0.5611], ["Si", 0.1667, 0.5, 0.5173], ["Si", 0.3333, 0.8333, 0.5173], ["Si", 0.1667, 1.0, 0.5173], ["Si", 0.3333, 0.3333, 0.5173], ["Si", 0.5, 0.6667, 0.5173], ["Si", 0.5, 0.1667, 0.5173], ["Si", 0.6667, 0.5, 0.5173], ["Si", 0.8333, 0.8333, 0.5173], ["Si", 0.6667, 1.0, 0.5173], ["Si", 0.8333, 0.3333, 0.5173], ["Si", 0.0, 0.6667, 0.5173], ["Si", 0.0, 0.1667, 0.5173], ["C", 0.1667, 0.6667, 0.5027], ["C", 0.3333, 0.0, 0.5027], ["C", 0.1667, 0.1667, 0.5027], ["C", 0.3333, 0.5, 0.5027], ["C", 0.5, 0.8333, 0.5027], ["C", 0.5, 0.3333, 0.5027], ["C", 0.6667, 0.6667, 0.5027], ["C", 0.8333, 0.0, 0.5027], ["C", 0.6667, 0.1667, 0.5027], ["C", 0.8333, 0.5, 0.5027], ["C", 0.0, 0.8333, 0.5027], ["C", 0.0, 0.3333, 0.5027], ["Si", 0.1667, 0.6667, 0.459], ["Si", 0.3333, 0.0, 0.459], ["Si", 0.1667, 0.1667, 0.459], ["Si", 0.3333, 0.5, 0.459], ["Si", 0.5, 0.8333, 0.459], ["Si", 0.5, 0.3333, 0.459], ["Si", 0.6667, 0.6667, 0.459], ["Si", 0.8333, 0.0, 0.459], ["Si", 0.6667, 0.1667, 0.459], ["Si", 0.8333, 0.5, 0.459], ["Si", 0.0, 0.8333, 0.459], ["Si", 0.0, 0.3333, 0.459], ["C", 1.0, 0.5, 0.4446], ["C", 0.1667, 0.8333, 0.4446], ["C", 0.0, 0.0, 0.4446], ["C", 0.1667, 0.3333, 0.4446], ["C", 0.3333, 0.6667, 0.4446], ["C", 0.3333, 0.1667, 0.4446], ["C", 0.5, 0.5, 0.4446], ["C", 0.6667, 0.8333, 0.4446], ["C", 0.5, 1.0, 0.4446], ["C", 0.6667, 0.3333, 0.4446], ["C", 0.8333, 0.6667, 0.4446], ["C", 0.8333, 0.1667, 0.4446], ["Si", 1.0, 0.5, 0.4008], ["Si", 0.1667, 0.8333, 0.4008], ["Si", 0.0, 0.0, 0.4008], ["Si", 0.1667, 0.3333, 0.4008], ["Si", 0.3333, 0.6667, 0.4008], ["Si", 0.3333, 0.1667, 0.4008], ["Si", 0.5, 0.5, 0.4008], ["Si", 0.6667, 0.8333, 0.4008], ["Si", 0.5, 1.0, 0.4008], ["Si", 0.6667, 0.3333, 0.4008], ["Si", 0.8333, 0.6667, 0.4008], ["Si", 0.8333, 0.1667, 0.4008], ["C", 0.1667, 0.6667, 0.3862], ["C", 0.3333, 0.0, 0.3862], ["C", 0.1667, 0.1667, 0.3862], ["C", 0.3333, 0.5, 0.3862], ["C", 0.5, 0.8333, 0.3862], ["C", 0.5, 0.3333, 0.3862], ["C", 0.6667, 0.6667, 0.3862], ["C", 0.8333, 0.0, 0.3862], ["C", 0.6667, 0.1667, 0.3862], ["C", 0.8333, 0.5, 0.3862], ["C", 0.0, 0.8333, 0.3862], ["C", 0.0, 0.3333, 0.3862], ["H", 0.1667, 0.6667, 0.3615], ["H", 0.3333, 0.0, 0.3615], ["H", 0.1667, 0.1667, 0.3615], ["H", 0.3333, 0.5, 0.3615], ["H", 0.5, 0.8333, 0.3615], ["H", 0.5, 0.3333, 0.3615], ["H", 0.6667, 0.6667, 0.3615], ["H", 0.8333, 0.0, 0.3615], ["H", 0.6667, 0.1667, 0.3615], ["H", 0.8333, 0.5, 0.3615], ["H", 0.0, 0.8333, 0.3615], ["H", 0.0, 0.3333, 0.3615], ["Si", 0.9979, 0.4999, 0.0001], ["Si", 0.1646, 0.8339, 0.0019], ["Si", 0.9975, 0.9971, 0.0005], ["Si", 0.165, 0.3388, 0.9989], ["Si", 0.3308, 0.6673, 0.9994], ["Si", 0.3313, 0.1667, 0.0004], ["Si", 0.4952, 0.4974, 0.9992], ["Si", 0.6678, 0.8326, 1.0], ["Si", 0.4954, 0.9969, 0.0001], ["Si", 0.6615, 0.3312, 0.999], ["Si", 0.83, 0.6656, 0.0007], ["Si", 0.8327, 0.1656, 0.9992], ["C", 0.1652, 0.6666, 0.0149], ["C", 0.3317, 0.0007, 0.0152], ["C", 0.1641, 0.1686, 0.0131], ["C", 0.3314, 0.5016, 0.0141], ["C", 0.4997, 0.8323, 0.0136], ["C", 0.4969, 0.3321, 0.0148], ["C", 0.6636, 0.6645, 0.0143], ["C", 0.8327, 0.0, 0.0144], ["C", 0.6647, 0.1649, 0.0132], ["C", 0.8302, 0.4984, 0.0139], ["C", 0.9967, 0.8315, 0.0154], ["C", 0.9976, 0.3332, 0.014], ["Si", 0.1665, 0.6664, 0.0583], ["Si", 0.3334, 0.0005, 0.0585], ["Si", 0.1662, 0.1675, 0.0577], ["Si", 0.333, 0.5003, 0.0578], ["Si", 0.4999, 0.8328, 0.0578], ["Si", 0.4993, 0.333, 0.0581], ["Si", 0.6659, 0.666, 0.058], ["Si", 0.8333, 0.0001, 0.0581], ["Si", 0.6663, 0.1663, 0.0576], ["Si", 0.8326, 0.4996, 0.0579], ["Si", 0.999, 0.8326, 0.0586], ["Si", 0.9997, 0.3332, 0.0579], ["C", 0.1667, 0.5, 0.0727], ["C", 0.3333, 0.8333, 0.0727], ["C", 0.1667, 1.0, 0.0727], ["C", 0.3333, 0.3333, 0.0727], ["C", 0.5, 0.6667, 0.0727], ["C", 0.5, 0.1667, 0.0727], ["C", 0.6667, 0.5, 0.0727], ["C", 0.8333, 0.8333, 0.0727], ["C", 0.6667, 1.0, 0.0727], ["C", 0.8333, 0.3333, 0.0727], ["C", 0.0, 0.6667, 0.0727], ["C", 0.0, 0.1667, 0.0727], ["Si", 0.1667, 0.5, 0.1165], ["Si", 0.3333, 0.8333, 0.1165], ["Si", 0.1667, 1.0, 0.1165], ["Si", 0.3333, 0.3333, 0.1165], ["Si", 0.5, 0.6667, 0.1165], ["Si", 0.5, 0.1667, 0.1165], ["Si", 0.6667, 0.5, 0.1165], ["Si", 0.8333, 0.8333, 0.1165], ["Si", 0.6667, 1.0, 0.1165], ["Si", 0.8333, 0.3333, 0.1165], ["Si", 0.0, 0.6667, 0.1165], ["Si", 0.0, 0.1667, 0.1165], ["C", 0.1667, 0.6667, 0.131], ["C", 0.3333, 0.0, 0.131], ["C", 0.1667, 0.1667, 0.131], ["C", 0.3333, 0.5, 0.131], ["C", 0.5, 0.8333, 0.131], ["C", 0.5, 0.3333, 0.131], ["C", 0.6667, 0.6667, 0.131], ["C", 0.8333, 0.0, 0.131], ["C", 0.6667, 0.1667, 0.131], ["C", 0.8333, 0.5, 0.131], ["C", 0.0, 0.8333, 0.131], ["C", 0.0, 0.3333, 0.131], ["Si", 0.1667, 0.6667, 0.1747], ["Si", 0.3333, 0.0, 0.1747], ["Si", 0.1667, 0.1667, 0.1747], ["Si", 0.3333, 0.5, 0.1747], ["Si", 0.5, 0.8333, 0.1747], ["Si", 0.5, 0.3333, 0.1747], ["Si", 0.6667, 0.6667, 0.1747], ["Si", 0.8333, 0.0, 0.1747], ["Si", 0.6667, 0.1667, 0.1747], ["Si", 0.8333, 0.5, 0.1747], ["Si", 0.0, 0.8333, 0.1747], ["Si", 0.0, 0.3333, 0.1747], ["C", 1.0, 0.5, 0.1891], ["C", 0.1667, 0.8333, 0.1891], ["C", 0.0, 0.0, 0.1891], ["C", 0.1667, 0.3333, 0.1891], ["C", 0.3333, 0.6667, 0.1891], ["C", 0.3333, 0.1667, 0.1891], ["C", 0.5, 0.5, 0.1891], ["C", 0.6667, 0.8333, 0.1891], ["C", 0.5, 1.0, 0.1891], ["C", 0.6667, 0.3333, 0.1891], ["C", 0.8333, 0.6667, 0.1891], ["C", 0.8333, 0.1667, 0.1891], ["Si", 1.0, 0.5, 0.2329], ["Si", 0.1667, 0.8333, 0.2329], ["Si", 0.0, 0.0, 0.2329], ["Si", 0.1667, 0.3333, 0.2329], ["Si", 0.3333, 0.6667, 0.2329], ["Si", 0.3333, 0.1667, 0.2329], ["Si", 0.5, 0.5, 0.2329], ["Si", 0.6667, 0.8333, 0.2329], ["Si", 0.5, 1.0, 0.2329], ["Si", 0.6667, 0.3333, 0.2329], ["Si", 0.8333, 0.6667, 0.2329], ["Si", 0.8333, 0.1667, 0.2329], ["C", 0.1667, 0.6667, 0.2475], ["C", 0.3333, 0.0, 0.2475], ["C", 0.1667, 0.1667, 0.2475], ["C", 0.3333, 0.5, 0.2475], ["C", 0.5, 0.8333, 0.2475], ["C", 0.5, 0.3333, 0.2475], ["C", 0.6667, 0.6667, 0.2475], ["C", 0.8333, 0.0, 0.2475], ["C", 0.6667, 0.1667, 0.2475], ["C", 0.8333, 0.5, 0.2475], ["C", 0.0, 0.8333, 0.2475], ["C", 0.0, 0.3333, 0.2475], ["H", 0.1667, 0.6667, 0.2722], ["H", 0.3333, 0.0, 0.2722], ["H", 0.1667, 0.1667, 0.2722], ["H", 0.3333, 0.5, 0.2722], ["H", 0.5, 0.8333, 0.2722], ["H", 0.5, 0.3333, 0.2722], ["H", 0.6667, 0.6667, 0.2722], ["H", 0.8333, 0.0, 0.2722], ["H", 0.6667, 0.1667, 0.2722], ["H", 0.8333, 0.5, 0.2722], ["H", 0.0, 0.8333, 0.2722], ["H", 0.0, 0.3333, 0.2722], ["O", 0.5337, 0.1527, 0.8608], ["O", 0.6646, 0.0233, 0.7233], ["O", 0.2002, 0.4363, 0.8436], ["Ti", 0.5693, 0.8089, 0.8028], ["Mg", 0.6985, 0.8088, 0.8725], ["Ti", 0.1483, 0.499, 0.932], ["O", 0.5293, 0.6135, 0.8606], ["O", 0.5475, 0.3609, 0.7822], ["Ti", 0.1819, 0.2937, 0.8134], ["O", 0.3313, 0.6881, 0.6724], ["O", 0.8975, 0.393, 0.835], ["O", 0.4983, 0.8613, 0.7739], ["Mg", 0.513, 0.8389, 0.699], ["Mg", 0.3465, 0.2306, 0.7674], ["O", 0.1598, 0.6759, 0.9171], ["O", 0.3221, 0.6737, 0.961], ["O", 0.7945, 0.6597, 0.8003], ["Ti", 0.8957, 0.8565, 0.8053], ["O", 0.2952, 0.3914, 0.7821], ["O", 0.3233, 0.1591, 0.9617], ["O", 0.3252, 0.2842, 0.7239], ["O", 0.373, 0.6878, 0.8196], ["O", 0.6732, 0.5192, 0.7217], ["O", 0.7929, 0.1644, 0.8709], ["Ti", 0.161, 0.1724, 0.7023], ["O", 0.5113, 0.1576, 0.7181], ["O", 0.309, 0.9747, 0.9158], ["Mg", 0.9999, 0.6728, 0.9408], ["Mg", 0.8433, 0.5136, 0.7379], ["Mg", 0.5346, 0.0503, 0.7594], ["O", 0.6581, 0.3149, 0.6719], ["O", 0.0209, 0.9986, 0.6715], ["O", 0.0153, 0.1622, 0.7243], ["Ti", 0.8303, 0.1609, 0.9193], ["O", 0.1722, 0.3635, 0.9607], ["O", 0.8423, 0.1622, 0.9613], ["Ti", 0.1748, 0.6578, 0.7008], ["Ti", 0.6538, 0.6589, 0.7025], ["Mg", 0.5009, 0.167, 0.9358], ["O", 0.0496, 0.7112, 0.8363], ["O", 0.6483, 0.3294, 0.9617], ["O", 0.9966, 0.978, 0.9625], ["Ti", 0.871, 0.305, 0.7946], ["Ti", 0.8896, 0.5655, 0.8191], ["Mg", 0.3193, 0.3501, 0.9332], ["O", 0.0609, 0.1707, 0.8541], ["O", 0.6978, 0.6854, 0.9092], ["O", 0.8371, 0.3299, 0.7234], ["O", 0.829, 0.6665, 0.9615], ["O", 0.0105, 0.8436, 0.9124], ["O", 0.4726, 0.3512, 0.9083], ["O", 0.0272, 0.7017, 0.7228], ["O", 0.1645, 0.9888, 0.717], ["Ti", 0.348, 0.0121, 0.6985], ["Ti", 0.0308, 0.0266, 0.8771], ["O", 0.5207, 0.6791, 0.7233], ["O", 0.0059, 0.2459, 0.7963], ["Ti", 0.5952, 0.0279, 0.8733], ["O", 0.1538, 0.1389, 0.9128], ["O", 0.322, 0.8475, 0.7192], ["O", 0.1902, 0.0062, 0.8636], ["O", 0.8444, 0.6897, 0.6709], ["Ti", 0.5713, 0.4867, 0.8091], ["Ti", 0.3567, 0.8359, 0.9328], ["O", 0.1558, 0.3096, 0.6727], ["Mg", 0.8246, 0.9927, 0.7412], ["Ti", 0.2551, 0.7701, 0.8202], ["Ti", 0.581, 0.4713, 0.8778], ["Mg", 0.372, 0.5604, 0.7539], ["O", 0.7802, 0.9114, 0.7868], ["O", 0.6138, 0.9045, 0.8453], ["O", 0.1823, 0.5319, 0.7254], ["O", 0.044, 0.9042, 0.7785], ["Ti", 0.6996, 0.1883, 0.7007], ["Ti", 0.9834, 0.8294, 0.6981], ["O", 0.7086, 0.4791, 0.8404], ["O", 0.3354, 0.1594, 0.6712], ["O", 0.5241, 0.505, 0.6721], ["O", 0.8884, 0.877, 0.8491], ["Mg", 0.6538, 0.4927, 0.9384], ["O", 0.8396, 0.8282, 0.7203], ["O", 0.7007, 0.1679, 0.7869], ["O", 0.7378, 0.4674, 0.8972], ["O", 0.542, 0.6293, 0.7899], ["O", 0.1612, 0.8388, 0.9641], ["O", 0.9896, 0.3467, 0.909], ["O", 0.6889, 0.8336, 0.9622], ["O", 0.2427, 0.1542, 0.8096], ["Mg", 0.0155, 0.3403, 0.7016], ["O", 0.1686, 0.8367, 0.6708], ["O", 0.4452, 0.345, 0.8434], ["O", 0.2571, 0.716, 0.8637], ["O", 0.4942, 0.9989, 0.6712], ["O", 0.0304, 0.5115, 0.6728], ["Mg", 0.7361, 0.3276, 0.8668], ["O", 0.4893, 0.4875, 0.9619], ["Ti", 0.8158, 0.8283, 0.9348], ["Ti", 0.1644, 0.0041, 0.9362], ["Mg", 0.1461, 0.8063, 0.8814], ["O", 0.8456, 0.9847, 0.9058], ["O", 0.2849, 0.5093, 0.9046], ["Mg", 0.5125, 0.3428, 0.6991], ["O", 0.8344, 0.1853, 0.6718], ["O", 0.654, 0.8144, 0.6718], ["O", 0.485, 0.8633, 0.9028], ["O", 0.3528, 0.9634, 0.8235], ["O", 0.0054, 0.509, 0.9623], ["O", 0.1825, 0.7368, 0.7806], ["O", 0.6527, 0.1373, 0.9154], ["Mg", 0.0017, 0.3163, 0.8627], ["Ti", 0.3485, 0.1234, 0.84], ["O", 0.3397, 0.0374, 0.7641], ["Ti", 0.1755, 0.8736, 0.7571], ["Ti", 0.339, 0.6, 0.8621], ["O", 0.4754, 0.9845, 0.9623], ["O", 0.8945, 0.484, 0.7807]]}, "definitions": "The barrier for holes is the channel's valence edge less the insulator's, and that for electrons is the insulator's conduction edge less the channel's. By our own rule, the glass's valence edge passes over one filled level for every 20 anions, which in oxides usually puts it 0.2 to 0.7 eV under the highest, and with nitrogen can put it further. Its conduction edge passes over up to as many empty levels that are spread over fewer than ten atoms.", "run_times": ["r²SCAN and HSE06 on the channel's crystal (8 atoms): 8 s on 16 vCPUs (Intel Xeon).", "melt, quench and vibrations of the glass with PET-MAD, 6 runs (112 atoms): 1,407 to 3,600 s each on 4 vCPUs (AMD EPYC, Intel Xeon).", "r²SCAN relaxation of the glass in the DFT code, 6 runs (112 atoms): 219 to 742 s each on 16 vCPUs (AMD EPYC, Intel Xeon).", "levels of the glass in the DFT code, once with HSE06 and twice with dielectric-dependent PBE0, 6 runs (112 atoms): 302 to 437 s each on 16 vCPUs (AMD EPYC).", "melt and quench of the insulator on the channel with PET-MAD, 10 runs (284 atoms): 1,394 to 3,606 s each on 16 vCPUs (AMD EPYC).", "r²SCAN relaxation of the stack in the DFT code, 10 runs (380 atoms): 196 to 665 s each on 16 vCPUs (AMD EPYC, Intel Xeon)."]}